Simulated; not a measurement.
{"property": "XPS core-level shifts at a defect", "host": "zinc-blende GaP", "formula": "GaP", "space_group": "F-43m", "defect": "Si on a site of Ga", "symbol": "Si_Ga(+1)", "charge": 1, "series": ["Core-level shifts of the host's atoms around a guest on a site of Ga in zinc-blende GaP"], "method": "Every value is calculated by DFT, and not measured, in the plane-wave PAW program VASP 6.6.1. The cell has 216 sites, on a lattice from r²SCAN in our DFT code, with one mean-value k-point, a cutoff of 410 eV, a finer grid for the density than usual and the PAW files Ga_GW, P_GW and Si_GW. The Ga that gets a hole has Ga_d_GW instead, whose d shell is in the valence, both with the hole and without, but not in the relaxation or the table of atoms. The start is the lowest state of this charge in an earlier search of many sites, shapes and spins, in r²SCAN and HSE06. Its relaxation is in the meta-GGA r²SCAN, as a closed shell. That state's bonds, charges and core levels are used to choose at most three atoms, within 5.5 Å of the defect. On that structure, r²SCAN, the screened hybrid HSE06 and the GGA PBEsol give each one's binding energy as the difference of two total energies (ΔSCF), without and with a whole core hole. Its electron leaves the cell, the valence electrons relax, and the atoms and the other core electrons are held. The hole has no spin, and there is no spin–orbit coupling. Such an energy holds a constant of the PAW file, so only its shift is given, from a reference in the same supercell. Our own code aligns each cell with the perfect one by its far atoms' core levels, and takes out the potential of a charged defect's images, as Kumagai and Oba's point charges (Phys. Rev. B 89, 195205) in the crystal's calculated static permittivity. Bader charges are from critic2, with the smooth valence density summed in the whole density's basins, so they can differ from all-electron ones. The warm-ups start from neutral atoms' density, which in a charged cell draws a harmless warning from VASP's mixer (BRMIX).", "definitions": "A positive shift is to a higher binding energy. It's that between two peaks of one sample, with one Fermi level, in the limit of few defects. A defect that moves the Fermi level also moves all the peaks together, which isn't counted. A charged defect's own potential is counted, with no screening by free carriers or by a nearby defect of the other sign. The initial-state part is from the Kohn–Sham core level in the ground state, and the screening part is the rest, which is negative where the electrons screen the hole better than at the reference. The final state is the one that an SCF with a closed shell reached, and there are no satellites, widths or intensities. Few atoms lie beside a dilute defect, so a shift doesn't show that its peak could be seen. A small v is a vacancy.", "lab_check": "This method missed its lab check, whose mark was a mean miss of 25%. On 36 shifts of a host's atom with one or two known bonds changed, r²SCAN's mean miss was 0.63 eV, or 56% of the measured shifts' mean size (59% in HSE06 and 52% in PBEsol). Of the 34 that were measured at 0.3 eV or more, it gave 33 the right sign and 1 almost no shift, but it gave the smaller shift of Si–H in silicon the wrong sign. All are lines of O, C, Si, Ge or As, so no metal's line was checked, and none was measured at a lone defect in a bulk crystal. They are of the same bond at a surface, at an interface or in a film, where its strain, screening and charge differ. Our shift was too large in 13 of the 14 where our defect was charged (mostly O–H), and too small in 15 of the 22 where it was neutral. On 6 shifts between two forms of a guest, mostly in heavily doped or implanted samples, r²SCAN's mean miss was 2.55 eV (89%), with every sign right. Most of that miss is from two shifts in SiO₂ between forms of opposite charge, which it made about 2.5 times too large.", "known_error": "In our tests in r²SCAN, a cell about twice as large moved 35 shifts at 16 charged defects by a mean 0.02 eV (1.5% of their mean size) and at most 0.08, and 12 shifts at 6 neutral ones by a mean 0.04 eV (6%) and at most 0.15, at a deep defect in silicon. A cutoff of 600 eV with harder PAW files for the light elements moved 20 shifts by a mean 0.01 eV (0.7%). Like atoms' core levels in the perfect cells differ by up to 0.04 eV, and mostly by under 0.01, so a shift of under 0.1 eV means little. Searching 61 defects again, with three times the random moves, found a lower state at 7 of their 183 stable charges (4%).", "notes": ["Si's own line isn't given, as this defect is the reference for Si's other forms in this crystal.", "With one k-point, atoms that should be alike beside a deep defect in silicon can differ in their places and shifts, and the most shifted of them is the one given. This host has shown the same error.", "In our tests on a few gas molecules, the frozen core of this PAW file for P made P 2p shifts about 8% larger than all-electron ΔSCF's in PySCF."], "lines": [{"line": "P 2p", "atom": "P4", "which": "the P whose bonds the defect changes most, or one of several such, which is on or near a site of its own, 2.3 Å from the nearest part of the defect", "neighbours_in_r²SCAN": "1 Si at 2.28 Å and 3 Ga at 2.40 Å", "Bader_charge_in_r²SCAN_e": -1.03, "against": "the line of P in the perfect crystal", "shift_eV": {"r²SCAN": 0.7, "HSE06": 0.72, "PBEsol": 0.65}, "agreement_between_methods": "The three methods agree on the sign. They span 0.07 eV, or 10% of their mean size.", "parts_in_r²SCAN_eV": {"initial_state": 0.69, "screening": 0.01}, "alignment_and_images_included_in_r²SCAN_eV": 0.21, "reference_sites_in_r²SCAN": [{"neighbours": "4 Ga at 2.36 Å", "Bader_charge_e": -0.8}]}, {"line": "Ga 2p", "atom": "Ga9", "which": "of the Ga at and around the defect, the one with the largest initial-state shift, which is on or near a site of its own, 3.9 Å from the nearest part of the defect", "neighbours_in_r²SCAN": "4 P at 2.35 to 2.40 Å", "Bader_charge_in_r²SCAN_e": 0.8, "against": "the line of Ga in the perfect crystal", "shift_eV": {"r²SCAN": 0.34, "HSE06": 0.35, "PBEsol": 0.32}, "agreement_between_methods": "The three methods agree on the sign. They span 0.03 eV, or 9% of their mean size.", "parts_in_r²SCAN_eV": {"initial_state": 0.34, "screening": 0.0}, "alignment_and_images_included_in_r²SCAN_eV": 0.2, "reference_sites_in_r²SCAN": [{"neighbours": "4 P at 2.36 Å", "Bader_charge_e": 0.8}]}], "structure_in_r²SCAN": {"shape": "One Si lies on a 4-fold site of Ga, with 4 P at 2.28 Å.", "largest_force_eV_per_Å": 0.02, "triplet_above_the_closed_shell_at_this_structure_and_k_point_eV": 2.1, "nearest_and_most_shifted_atoms": {"columns": "atom, x, y and z (Å from the defect's middle), Bader charge (e), and initial-state shift (eV; Ga 2p and P 2p) from its own site in the perfect crystal, or for one of the defect's own atoms from its reference. The initial-state shifts of Ga are rough here, with the d shell frozen, which has moved them by up to 0.6 eV, or more than their size", "rows": ["Si1 0.000 0.000 0.000 +1.95 –", "P2 1.317 1.316 1.317 -1.03 +0.69", "P3 -1.316 1.317 -1.317 -1.03 +0.69", "P4 -1.316 -1.317 1.317 -1.03 +0.69", "P5 1.317 -1.317 -1.316 -1.03 +0.69", "Ga6 -2.724 0.029 2.724 +0.80 +0.37", "Ga7 -0.029 -2.724 -2.724 +0.80 +0.37", "Ga8 2.724 2.724 -0.029 +0.80 +0.37", "Ga9 -2.724 -2.724 -0.029 +0.80 +0.37", "Ga10 -0.028 2.724 2.724 +0.80 +0.37", "Ga11 2.724 0.029 -2.724 +0.80 +0.37", "Ga12 -2.724 2.724 0.028 +0.80 +0.37", "Ga13 -2.724 -0.028 -2.724 +0.80 +0.37", "Ga14 2.725 -2.724 0.029 +0.80 +0.37", "Ga15 2.725 -0.029 2.725 +0.80 +0.37", "Ga16 0.029 -2.725 2.725 +0.80 +0.37"]}, "primitive_cell_Å": ["2.7260 -2.7260 0.0000", "-2.7260 0.0000 -2.7260", "2.7260 2.7260 0.0000"], "supercell_matrix": [[-3, -6, -3], [-3, 0, 3], [-3, 0, -3]], "nearest_image_Å": 16.4}, "run_times": ["r²SCAN relaxation in VASP, with core levels and a triplet's single point (216 atoms): 640 s on 16 vCPUs (AMD EPYC).", "r²SCAN relaxation of the perfect cell in VASP, with core levels (216 atoms): 505 s on 16 vCPUs (AMD EPYC).", "r²SCAN single point in VASP, and its Bader charges in critic2, 2 runs (216 atoms): 823 to 892 s each on 16 vCPUs (AMD EPYC).", "r²SCAN single points without a core hole and with each, in VASP, from a semilocal warm-up, 4 runs (216 atoms): 763 to 966 s each on 16 vCPUs (AMD EPYC, Intel Xeon).", "HSE06 single point without a core hole, in VASP, from a semilocal warm-up, 4 runs (216 atoms): 1,458 to 2,278 s each on 16 vCPUs (AMD EPYC).", "HSE06 single point with a core hole, in VASP, from a semilocal warm-up, 4 runs (216 atoms): 1,848 to 2,580 s each on 16 vCPUs (AMD EPYC).", "PBEsol single points without a core hole and with each, in VASP, from a semilocal warm-up, 4 runs (216 atoms): 366 to 546 s each on 16 vCPUs (AMD EPYC, Intel Xeon).", "PBEsol single point without a core hole, in VASP, from a semilocal warm-up (216 atoms): 176 s on 16 vCPUs (Intel Xeon)."]}